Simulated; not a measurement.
{"formula": "CsYMnTe3", "space_group": "Cmcm", "property": "orbital make-up of the electronic states", "method": {"name": "r²SCAN+rVV10, with Löwdin's projections of the states", "program": "our DFT code", "known_error": "In our tests on 61 crystals, our DFT code and VASP agreed within 0.05 eV on a centre and 1 point on a share nine times in ten, but another choice of orbitals often changes a share by 10 to 60% of itself, and typically moves a centre by 0.1 eV, or by 0.3 for an early metal's d and 0.7 for a metal's p."}, "notes": ["Our DFT code projects the states on free atoms' orbitals, made orthogonal by Löwdin's method, and our own script averages over energy, so counts and shares are approximate.", "A shell's centre is the mean energy of the middle 80% of its filled states, over all its element's atoms, and its marks are the means around their 10% and 90% points. Its count includes its share of the bonds, so a formally empty shell has one too.", "Energies are from the valence-band top, and states are counted down to −12 eV, or −17 for Cs 5p, Y 4d, Te 5s and Te 5p. A shell may have gaps between its marks, so its centre is a mean and needn't be a level. Weight in a distant band can pull a mark far out, and the centre too.", "The shares of the highest filled and the lowest empty state are means over any states that are degenerate with them. Those within 0.3 eV can differ, since a flatter band nearby can outweigh that state.", "The rest of the states lies in shells that aren't named, such as most elements' outer s, or in no orbital, as between the atoms. Most metals' empty p shells aren't projected on, so their neighbours' counts and shares take in part of that weight.", "The empty d shell of Cs isn't projected on, so the other atoms' shares take in part of that weight.", "The d shell of Y is wide enough to take in part of the neighbours' states, so its weight in the filled states can be too high.", "These states are calculated without spin–orbit coupling, which would split Cs 5p and Te 5p.", "The remaining notes are on the crystal's structure and ground state.", "Without a U, the gap in r²SCAN+rVV10 of a compound with moments on an open d shell can be several times too narrow.", "With spin–orbit coupling a gap in r²SCAN+rVV10 is usually too narrow, so it needn't be nearer the real one than the gap without.", "r²SCAN+rVV10 can choose the wrong magnetic order, or give one to a crystal that really has none."], "caution": "The crystal's structure or ground state is in some doubt; see the notes after the results.", "values": {"filled_shells": {"Cs 5p": {"electrons_per_atom": 6.0, "centre_eV": -8.32, "lower_mark_eV": -8.5, "upper_mark_eV": -8.2}, "Y 4d": {"electrons_per_atom": 1.9, "centre_eV": null, "lower_mark_eV": null, "upper_mark_eV": -0.8}, "Mn 3d": {"electrons_per_atom": 5.4, "centre_eV": -2.85, "lower_mark_eV": -3.5, "upper_mark_eV": -0.9}, "Te 5s": {"electrons_per_atom": 1.8, "centre_eV": -10.31, "lower_mark_eV": -10.9, "upper_mark_eV": -8.6}, "Te 5p": {"electrons_per_atom": 4.8, "centre_eV": -1.76, "lower_mark_eV": -3.4, "upper_mark_eV": -0.5}}, "shares_within_0.3_eV_of_the_valence_band_top_percent": {"Te 5p": 80, "Mn 3d": 13, "Y 4d": 3, "the rest": 3}, "shares_within_0.3_eV_of_the_conduction_band_bottom_percent": {"Mn 3d": 43, "Y 4d": 40, "Te 5p": 7, "the rest": 9}, "shares_of_the_highest_filled_state_percent": {"Te 5p": 80, "Mn 3d": 16, "Y 4d": 2, "the rest": 2}, "shares_of_the_lowest_empty_state_percent": {"Y 4d": 55, "Mn 3d": 33, "Te 5p": 6, "the rest": 7}}, "structure": {"cell": {"a": 4.428, "b": 16.717, "c": 11.709}, "sites": [["Cs", "4c", 0, 0.2564, 0.25], ["Y", "4a", 0, 0, 0], ["Mn", "4c", 0, 0.5398, 0.25], ["Te", "4c", 0, 0.9417, 0.25], ["Te", "8f", 0, 0.3762, 0.5539]], "relaxed_in": "r²SCAN+rVV10", "starting_structure": "a calculated one, made by putting other elements into a structure from the Materials Project or the Crystallography Open Database and relaxing it with the learned potential PET-OMat"}, "ground_state": {"method": "r²SCAN+rVV10", "program": "our DFT code", "energy_above_hull_meV_per_atom": 0, "magnetic_order": "antiferromagnetic"}, "notes_on_the_results": {"notes": ["Part of Y 4d lies far down, among the s bands, which pull its lower mark down to −8.6 eV, and can pull its centre too, which comes out at −2.41 eV, so neither is given as a value.", "The highest energy at which Cs 5p holds most of the states is −8.15 eV, and the next band begins 4.00 eV above that.", "The remaining notes are on the crystal's structure and ground state.", "The ground state's band edges weren't searched for again with spin–orbit coupling, so its gap with that may be too wide."]}, "run_times": {"this_property": ["Our DFT code, r²SCAN+rVV10 single point with density of states (24 atoms, 3×3×3 k-mesh, 245-point k-mesh for the density of states, spin-polarised): 9.4 min on 16 vCPUs (Intel Xeon)."]}}